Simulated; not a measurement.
{"formula": "SiC", "space_group": "P6_3mc", "property": "point defect", "of": {"defect": "Te on C's site", "site": ["C", "2a", 0, 0, 0.1874]}, "method": {"name": "DD-RSH-CAM supercell at one k-point, with the atoms relaxed from where r²SCAN left them after a search in PBEsol, and corrected for its size, with r²SCAN's changes of energy in a larger supercell of 184 atoms", "program": "VASP 6.6.1, with our DFT code for the band gap and the permittivities, and pydefect 0.10.1 for the correction", "known_error": "This sort of defect wasn't checked systematically, but donors' levels deeper than 0.1 eV were 0.4 eV from measured ones on average, and anion vacancies' 0.2 eV; those tests had no larger supercell and no relaxation in the hybrid. This method failed a later check on impurities of many sorts, though it would have passed without the cases in Ge. It missed 6 of 24 measured levels, and we allowed at most a fifth. With each missed one put at a band edge, it was off by 19% of the gap on average, and a guess of mid-gap by 28%. That leaves out 82 more, which it hadn't settled or hadn't been run for. Of the 17 in hosts other than Ge it missed 3, and was off by 14%, against that guess's 25%."}, "notes": ["An element's sites are numbered in the order in which the structure lists them.", "The remaining notes are on the crystal's structure and ground state.", "A crystal with this formula and space group has been made, but this one began from another, predicted structure, and needn't have the same arrangement of atoms.", "The gap in r²SCAN is typically 20 to 30% too narrow, by our tests."], "caution": "Some of these results are doubtful; see the notes after them.", "values": {"stable_charges": null, "transition_levels": null}, "structure": {"cell": {"a": 3.078, "c": 10.076}, "sites": [["Si", "2a", 0, 0, 0], ["Si", "2b", "1/3", "2/3", 0.2501], ["C", "2a", 0, 0, 0.1874], ["C", "2b", "1/3", "2/3", 0.4381]], "relaxed_in": "r²SCAN", "starting_structure": "a calculated one from the Alexandria database"}, "ground_state": {"method": "r²SCAN", "program": "our DFT code", "energy_above_hull_meV_per_atom": 0, "magnetic_order": "none"}, "notes_on_the_results": {"notes": ["Charges from +2 to 0 were calculated, in a supercell of 96 atoms whose images lie 10.1 Å apart. There, at one mean-value k-point, away from Γ, VASP relaxed 22 defect structures with PBEsol, and then, with r²SCAN, the best at each charge that the defect held. A relaxation stops, often at its first step in the second functional, once it is predicted to gain under 4 meV more in the first or 8 meV in the second, and that gain is counted. One that runs out of steps may have up to 50 meV left. The size correction (after Kumagai and Oba) uses a static permittivity of 9.8 to 10.4 by axis. Each of two sites of C had its own search through the charges. The numbers here are for the site C1, on which the defect costs least in PBEsol at a charge of +2.", "VASP then relaxed the perfect cell and three of the defect's structures in DD-RSH-CAM, on the same lattice. The perfect cell's atoms hardly moved. The valence-band top is the perfect cell's highest level, moved by r²SCAN's step from its k-point to the true top, and the gap of 3.4 eV is DD-RSH-CAM's by our DFT code. DD-RSH-CAM's share of exact exchange falls from 100% at short range to 15% at long range, which is the inverse of the crystal's electronic permittivity, and is half way between at 0.3 Å.", "With r²SCAN, VASP also relaxed the states that are stable or nearly so in a larger supercell, of 184 atoms whose images lie 13.0 Å apart, and corrected them likewise. That changed their energies by −0.16 eV at +2 and +0.01 eV at 0. DD-RSH-CAM wasn't run in that cell, and its energies at those charges are given the same changes.", "Its levels in DD-RSH-CAM aren't settled, since at a charge of 0 a carrier has a wide orbital, which in so small a cell gains up to 0.3 eV too much by exchange with itself.", "Counting from the valence-band top, the study from r²SCAN's energies, in HSE06's gap of 3.1 eV, has (+2/0) unsettled at 2.77 eV. Not all of that study's levels are settled.", "These further numbers aren't settled. A state at a charge of +1 isn't counted, since a carrier is held only weakly or loosely, and a distortion that wasn't calculated might trap it. If it is counted, then by DD-RSH-CAM's own states, at +2, +1 and 0, (+2/+1) lies 0.70 eV below the conduction-band bottom, and (+1/0) lies 0.44 eV below the conduction-band bottom. The energy of an electron in a wide orbital depends on the cell. At its one k-point, the perfect crystal's lowest empty level lies 0.46 eV above the conduction-band bottom, and the electron gains up to 0.27 eV by exchange with itself.", "No functional gave this defect settled charges or levels, so there are none to compare.", "Across a series of dopants on C's site in this crystal, r²SCAN, HSE06 and DD-RSH-CAM mostly agree on the trend of the levels that all three give as values. Among 26 dopants, 612 pairs of those levels have the same charges and lie at least 5% of the gap apart in some functional, and all three put 551 of these pairs in the same order. That leaves out any level that one of them doesn't settle, on which they may agree less. On whether a dopant can turn positive, negative, both or neither anywhere in the gap, they agree for 20 of the 24 whose stable charges all three give."]}, "run_times": {"this_property": ["Our DFT code, r²SCAN DFPT permittivity and Born charges with their ground state (8 atoms, 192 k-points, further k-points of its own for the field's response): 10 s on 4 vCPUs (AMD EPYC).", "Our DFT code, RPA@r²SCAN dielectric matrix at one q-point with its ground state (8 atoms, 9 k-points, 742 empty bands, 150 eV screening cutoff): 9 s on 4 vCPUs (AMD EPYC).", "Our DFT code, DD-RSH-CAM single point (8 atoms, 192 k-points): 10 s on 16 vCPUs (AMD EPYC).", "Our DFT code, DD-RSH-CAM's screened stand-in single point with band energies (8 atoms, 192 k-points, bands at 2 k-points): 21 s on 16 vCPUs (AMD EPYC).", "Our DFT code, r²SCAN single point (8 atoms, 192 k-points): 10 s on 4 vCPUs (Intel Xeon).", "Our DFT code, HSE06 single point with band energies (8 atoms, 192 k-points, bands at 2 k-points): 10 s on 16 vCPUs (Intel Xeon).", "Our DFT code, r²SCAN single point with band energies (8 atoms, 300 k-points, bands at 4 k-points): 7 s on 4 vCPUs (Intel Xeon).", "Our DFT code, r²SCAN DFPT Γ-point phonons, permittivity and Born charges with their ground state (8 atoms, 192 k-points, further k-points of its own for the field's response): 13 s on 16 vCPUs (Intel Xeon).", "pydefect, finite-size charge corrections, 23 runs: 2 to 6 s each on 4 vCPUs (AMD EPYC), summing to 63 s.", "Its runs, timed or not, include those on the perfect crystal, and the semilocal search for the defect's structures."]}}